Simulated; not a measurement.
{"series": "The ions of IrF₃₋ₙClₙ, in the gas", "what_changes": "the number of F ligands that Cl replaces, n", "about": "These values are gathered from the members' own records, and the series may have further members that aren't given here. A pair of members is compared in the methods that have both. The methods disagree on it if two put it in opposite orders, each by more than any stated margin, and it's otherwise too close to tell if one is within that margin. Signs are counted likewise. A percentage is null where the mean size is within the margin. Agreement between methods doesn't show that they're right.", "quantities": [{"quantity": "the vertical ionisation energy, in eV", "methods_and_checks": ["Single points in PySCF, in a triple-zeta basis with diffuse functions (quadruple zeta for CCSD(T)), on ωB97X-D3(BJ) structures, with a shared spin–orbit shift and, unless the value is vertical, zero-point energy. A member may never have been made. The check that follows covers only the members that are marked as within it. On 24 measured vertical ionisation energies of transition metals' compounds (d⁰ and d¹⁰ halides and oxides, metallocenes and two carbonyls), ωB97M-V is off by a mean of 0.22 eV (2.3%), which passes the limit of 5% that was set beforehand, as do its trends."], "members": [{"member": "IrF3", "note": "In B2GP-PLYP-D3(BJ), IrF3⁺ at the neutral's structure slid away from the electronic state that it started in.", "ωB97M-V": 11.21, "PBE0-D3(BJ)": 11.05, "r²SCAN-D4": 10.76, "B2GP-PLYP-D3(BJ)": 11.14, "CCSD(T)": 11.19}, {"member": "IrF2Cl", "ωB97M-V": 10.62, "PBE0-D3(BJ)": 10.42, "r²SCAN-D4": 10.14, "B2GP-PLYP-D3(BJ)": 10.41, "CCSD(T)": 10.52}, {"member": "IrFCl2", "ωB97M-V": 10.23, "PBE0-D3(BJ)": 10.01, "r²SCAN-D4": 9.75, "B2GP-PLYP-D3(BJ)": 9.98, "CCSD(T)": 10.11}, {"member": "IrCl3", "ωB97M-V": 9.9, "PBE0-D3(BJ)": 9.67, "r²SCAN-D4": 9.42, "B2GP-PLYP-D3(BJ)": 9.62, "CCSD(T)": 9.77}], "agreement": {"margin": 0.05, "all methods": {"on_each_member's_sign": {"agree": 4, "disagree": 0}, "on_each_pair's_order": {"agree": 6, "disagree": 0}}, "PBE0-D3(BJ) against ωB97M-V": {"on_each_member's_sign": {"agree": 4, "disagree": 0}, "on_each_pair's_order": {"agree": 6, "disagree": 0}, "mean_difference": -0.203, "mean_absolute_difference_as_percent_of_the_mean_size": 1.9, "mean_absolute_difference_in_changes_between_members_as_percent_of_their_mean_size": 5.3}, "r²SCAN-D4 against ωB97M-V": {"on_each_member's_sign": {"agree": 4, "disagree": 0}, "on_each_pair's_order": {"agree": 6, "disagree": 0}, "mean_difference": -0.473, "mean_absolute_difference_as_percent_of_the_mean_size": 4.5, "mean_absolute_difference_in_changes_between_members_as_percent_of_their_mean_size": 2.1}, "B2GP-PLYP-D3(BJ) against ωB97M-V": {"on_each_member's_sign": {"agree": 4, "disagree": 0}, "on_each_pair's_order": {"agree": 6, "disagree": 0}, "mean_difference": -0.203, "mean_absolute_difference_as_percent_of_the_mean_size": 1.9, "mean_absolute_difference_in_changes_between_members_as_percent_of_their_mean_size": 15.5}, "CCSD(T) against ωB97M-V": {"on_each_member's_sign": {"agree": 4, "disagree": 0}, "on_each_pair's_order": {"agree": 6, "disagree": 0}, "mean_difference": -0.0925, "mean_absolute_difference_as_percent_of_the_mean_size": 0.9, "mean_absolute_difference_in_changes_between_members_as_percent_of_their_mean_size": 8.1}}}, {"quantity": "the adiabatic ionisation energy, in eV", "methods_and_checks": ["Single points in PySCF, in a triple-zeta basis with diffuse functions (quadruple zeta for CCSD(T)), on ωB97X-D3(BJ) structures, with a shared spin–orbit shift and, unless the value is vertical, zero-point energy. A member may never have been made. Each ion has the lowest form that any start reached. Other isomers weren't searched for, and may lie lower. The check that follows covers only the members that are marked as within it. On 23 measured adiabatic ionisation energies of transition metals' compounds (small oxides, carbonyls, Cp compounds and three monofluorides), ωB97M-V is off by a mean of 0.22 eV (2.9%), which passes the limit of 5% that was set beforehand, as do its trends."], "members": [{"member": "IrF3", "note": "The methods disagree on the spin of IrF3⁺: the quartet is lower in PBE0-D3(BJ) and r²SCAN-D4, by up to 0.18 eV. The relaxed IrF3⁺ is taken as the doublet in every method.", "ωB97M-V": 10.84, "PBE0-D3(BJ)": 10.74, "r²SCAN-D4": 10.63, "B2GP-PLYP-D3(BJ)": 10.74, "CCSD(T)": 10.83}, {"member": "IrF2Cl", "note": "The doublet of IrF2Cl⁺ lies too close to its quartet to be sure of its spin.", "ωB97M-V": 10.5, "PBE0-D3(BJ)": 10.3, "r²SCAN-D4": 10.06, "B2GP-PLYP-D3(BJ)": 10.32, "CCSD(T)": 10.45}, {"member": "IrFCl2", "note": "The methods disagree on the spin of IrFCl2⁺: the quartet is lower in r²SCAN-D4, by up to 0.03 eV. The relaxed IrFCl2⁺ is taken as the doublet in every method.", "ωB97M-V": 9.94, "PBE0-D3(BJ)": 9.76, "r²SCAN-D4": 9.55, "B2GP-PLYP-D3(BJ)": 9.67, "CCSD(T)": 9.82}, {"member": "IrCl3", "note": "The quartet of IrCl3⁺ lies too close to its doublet to be sure of its spin.", "ωB97M-V": 9.59, "PBE0-D3(BJ)": 9.38, "r²SCAN-D4": 9.19, "B2GP-PLYP-D3(BJ)": 9.26, "CCSD(T)": 9.43}], "agreement": {"margin": 0.05, "all methods": {"on_each_member's_sign": {"agree": 4, "disagree": 0}, "on_each_pair's_order": {"agree": 6, "disagree": 0}}, "PBE0-D3(BJ) against ωB97M-V": {"on_each_member's_sign": {"agree": 4, "disagree": 0}, "on_each_pair's_order": {"agree": 6, "disagree": 0}, "mean_difference": -0.172, "mean_absolute_difference_as_percent_of_the_mean_size": 1.7, "mean_absolute_difference_in_changes_between_members_as_percent_of_their_mean_size": 8.1}, "r²SCAN-D4 against ωB97M-V": {"on_each_member's_sign": {"agree": 4, "disagree": 0}, "on_each_pair's_order": {"agree": 6, "disagree": 0}, "mean_difference": -0.36, "mean_absolute_difference_as_percent_of_the_mean_size": 3.5, "mean_absolute_difference_in_changes_between_members_as_percent_of_their_mean_size": 16.2}, "B2GP-PLYP-D3(BJ) against ωB97M-V": {"on_each_member's_sign": {"agree": 4, "disagree": 0}, "on_each_pair's_order": {"agree": 6, "disagree": 0}, "mean_difference": -0.22, "mean_absolute_difference_as_percent_of_the_mean_size": 2.2, "mean_absolute_difference_in_changes_between_members_as_percent_of_their_mean_size": 18.1}, "CCSD(T) against ωB97M-V": {"on_each_member's_sign": {"agree": 4, "disagree": 0}, "on_each_pair's_order": {"agree": 6, "disagree": 0}, "mean_difference": -0.085, "mean_absolute_difference_as_percent_of_the_mean_size": 0.8, "mean_absolute_difference_in_changes_between_members_as_percent_of_their_mean_size": 12.1}}}, {"quantity": "the adiabatic electron affinity, in eV", "methods_and_checks": ["Single points in PySCF, in a triple-zeta basis with diffuse functions (quadruple zeta for CCSD(T)), on ωB97X-D3(BJ) structures, with a shared spin–orbit shift and, unless the value is vertical, zero-point energy. A member may never have been made. Each ion has the lowest form that any start reached. Other isomers weren't searched for, and may lie lower. The check that follows covers only the members that are marked as within it. On 36 measured adiabatic electron affinities of transition metals' compounds (mostly oxides and carbonyls, with only two halides), ωB97M-V is off by a mean of 0.20 eV (9.8%), which passes the limit of 12% that was set beforehand, as do its trends."], "members": [{"member": "IrF3", "note": "The doublet of IrF3⁻ lies too close to its quartet to be sure of its spin.", "ωB97M-V": 2.95, "PBE0-D3(BJ)": 2.83, "r²SCAN-D4": 2.77, "B2GP-PLYP-D3(BJ)": 2.95, "CCSD(T)": 3.01}, {"member": "IrF2Cl", "note": "The methods disagree on the spin of IrF2Cl⁻: the quartet is lower in r²SCAN-D4, by up to 0.10 eV. The relaxed IrF2Cl⁻ is taken as the doublet in every method.", "ωB97M-V": 3.2, "PBE0-D3(BJ)": 2.98, "r²SCAN-D4": 2.83, "B2GP-PLYP-D3(BJ)": 3.11, "CCSD(T)": 3.16}, {"member": "IrFCl2", "ωB97M-V": 3.4, "PBE0-D3(BJ)": 3.15, "r²SCAN-D4": 2.99, "B2GP-PLYP-D3(BJ)": 3.27, "CCSD(T)": 3.34}, {"member": "IrCl3", "note": "The quartet of IrCl3⁻ lies too close to its doublet to be sure of its spin.", "ωB97M-V": 3.55, "PBE0-D3(BJ)": 3.27, "r²SCAN-D4": 3.1, "B2GP-PLYP-D3(BJ)": 3.36, "CCSD(T)": 3.46}], "agreement": {"margin": 0.05, "all methods": {"on_each_member's_sign": {"agree": 4, "disagree": 0}, "on_each_pair's_order": {"agree": 6, "disagree": 0}}, "PBE0-D3(BJ) against ωB97M-V": {"on_each_member's_sign": {"agree": 4, "disagree": 0}, "on_each_pair's_order": {"agree": 6, "disagree": 0}, "mean_difference": -0.218, "mean_absolute_difference_as_percent_of_the_mean_size": 6.6, "mean_absolute_difference_in_changes_between_members_as_percent_of_their_mean_size": 25.5}, "r²SCAN-D4 against ωB97M-V": {"on_each_member's_sign": {"agree": 4, "disagree": 0}, "on_each_pair's_order": {"agree": 6, "disagree": 0}, "mean_difference": -0.352, "mean_absolute_difference_as_percent_of_the_mean_size": 10.8, "mean_absolute_difference_in_changes_between_members_as_percent_of_their_mean_size": 42.5}, "B2GP-PLYP-D3(BJ) against ωB97M-V": {"on_each_member's_sign": {"agree": 4, "disagree": 0}, "on_each_pair's_order": {"agree": 6, "disagree": 0}, "mean_difference": -0.103, "mean_absolute_difference_as_percent_of_the_mean_size": 3.1, "mean_absolute_difference_in_changes_between_members_as_percent_of_their_mean_size": 30.5}, "CCSD(T) against ωB97M-V": {"on_each_member's_sign": {"agree": 4, "disagree": 0}, "on_each_pair's_order": {"agree": 6, "disagree": 0}, "mean_difference": -0.0325, "mean_absolute_difference_as_percent_of_the_mean_size": 1.9, "mean_absolute_difference_in_changes_between_members_as_percent_of_their_mean_size": 23.5}}}, {"quantity": "the peak of the total cross section for ionisation by electrons, in Å²", "methods_and_checks": ["The binary-encounter-Bethe (BEB) model, on PySCF's Hartree–Fock orbitals with its threshold moved to DFT's ionisation energy, or on G₀W₀'s levels from ωB97X-D3(BJ). Both have core potentials beyond Ne. On 1 measured peak cross section of a transition metal's compound, BEB on Hartree–Fock's levels is off by 0.30 Å² (2.0%), but that is too few to judge."], "members": [{"member": "IrF3", "BEB on Hartree–Fock's levels": 7.19, "BEB on G₀W₀'s levels": 9.1}, {"member": "IrF2Cl", "BEB on Hartree–Fock's levels": 9.16, "BEB on G₀W₀'s levels": 11.3}, {"member": "IrFCl2", "BEB on Hartree–Fock's levels": 11.1, "BEB on G₀W₀'s levels": 13.5}, {"member": "IrCl3", "BEB on Hartree–Fock's levels": 13.4, "BEB on G₀W₀'s levels": 16.2}], "agreement": {"BEB on G₀W₀'s levels against BEB on Hartree–Fock's levels": {"on_each_member's_sign": {"agree": 4, "disagree": 0}, "on_each_pair's_order": {"agree": 6, "disagree": 0}, "mean_difference": 2.31, "mean_absolute_difference_as_percent_of_the_mean_size": 22.6, "mean_absolute_difference_in_changes_between_members_as_percent_of_their_mean_size": 14.2}}}, {"quantity": "the mean static electronic polarisability, in Å³", "methods_and_checks": ["ωB97M-V without its VV10 term, in PySCF, with all electrons in x2c-TZVPPall and diffuse functions. The polarisability is the electronic part alone, from the dipole in small static fields. The check that follows covers only the members that are marked as within it. On 16 measured polarisabilities (of hydrides, halides, three metallocenes and OsO4), ωB97M-V is off by a mean of 0.31 Å³ (3.6%), which passes the limit of 6% that was set beforehand, as do its trends."], "members": [{"member": "IrF3", "ωB97M-V": 5.58}, {"member": "IrF2Cl", "ωB97M-V": 7.75}, {"member": "IrFCl2", "ωB97M-V": 10.1}, {"member": "IrCl3", "ωB97M-V": 12.9}]}]}